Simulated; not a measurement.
{"material": "Fddd Ag₂SO₄(001) on P4₂/ncm AuBr(001)", "family": "junctions of semiconductors and insulators", "design": {"substrate": "AuBr", "film": "Ag2SO4", "fit": 1}, "method": "One abrupt interface between two stoichiometric slabs in vacuum, at 0 K, with the film strained to the substrate. Indices are on the axes of each space group's standard setting. Each crystal was relaxed beforehand in r²SCAN+rVV10 in VASP. The learned potential PET-MAD ranked its faces and endings, and with D3 chose the arrangement, and but for magnetic metals and some other magnets set the film's thinning and inner displacements and each slab's far face, which DFT holds as they are. r²SCAN+rVV10 in our DFT code (PAW, 480 eV, dipole correction) relaxed up to 6 Å on each side of the interface, and the same atoms of each slab alone, for up to three pairs of endings. The values are those of the pair with the highest work of separation less the cost of its two cuts, which is the potential's less what the bare slabs gain in DFT. Band edges are those of the unstrained bulk crystals in HSE06, plus any spin–orbit shift from r²SCAN in VASP, lined up by the atoms' potentials in each slab's middle, and followed to the interface along any field there.", "check_against_measurements": {"summary": "The valence offsets were compared with published measurements on 103 pairs, whatever face was measured, and the conduction offsets on 40, many of them derived from measured gaps. They were 0.91 and 0.93 eV off (root mean square). Half of the valence offsets were within 0.38 eV, but 19 missed by over 1 eV, and the worst by 3.9 eV. Sorted afterwards, those with a face that is said to be made neutral by a partly filled plane, or with a warning of a field, did no better than predicting no change, and those with a gap of over 6 eV were about 1.2 eV off. The work and the dipole are unchecked. About a fifth of the library was added after this comparison: most of its magnets, ordered alloys and semimetals, every crystal of over 24 atoms, and those with Pr, Nd or a noble gas.", "properties": {"valence offset": {"bar": "missed, with a mean error in a change of 0.92 eV, against a bar of 0.35 and 1.76 for predicting no change", "least_change_taken_as_resolved": "0.95 eV"}, "conduction offset": {"bar": "missed, with a mean error in a change of 0.70 eV, against a bar of 0.35 and 1.42 for predicting no change", "least_change_taken_as_resolved": "0.95 eV"}}}, "known_limit": "Our DFT code often warns that a k-mesh, which is shifted off Γ, lacks the crystal's symmetry. For 107 bulk crystals with that warning, the HSE06 gaps were within 0.1 eV of VASP's. Its effect on the slabs is untested.", "warnings": ["Nothing tests how far the two crystals would react in time, or whether this interface could be grown. Other faces, endings or oxygen contents can give very different values."], "caution": "Some of these results are doubtful; see the notes after them.", "substrate": {"formula": "AuBr", "space_group": "P4_2/ncm", "lattice_lengths_A": [4.184, 4.184, 12.564], "face": "(001)", "cells_in_the_ending": 1, "outer_planes_before_relaxing": "Br, Au₂ at 2.0 Å", "on_the_relaxed_bare_face": "each element's outermost atom lies at a depth of 0.0 Å for Br and 2.0 Å for Au", "hse06_gap_eV": 2.5, "r2scan_rvv10_gap_without_spin_orbit_coupling_eV": 1.82, "spin_orbit_coupling_included": true, "bare_ionisation_energy_eV": 5.8, "bare_electron_affinity_eV": 3.3}, "film": {"formula": "Ag2SO4", "space_group": "Fddd", "lattice_lengths_A": [5.774, 10.155, 12.617], "face": "(001)", "cells_in_the_ending": 1, "outer_planes_before_relaxing": "O₂, Ag₂S at 0.9 Å, O₂ at 1.7 Å", "on_the_relaxed_bare_face": "each element's outermost atom lies at a depth of 0.0 Å for O, 0.8 Å for S and 0.8 Å for Ag", "note": "The lattice lengths are the unstrained crystal's, and the bare levels the strained film's.", "hse06_gap_eV": 3.16, "r2scan_rvv10_gap_without_spin_orbit_coupling_eV": 1.77, "spin_orbit_coupling_included": true, "bare_ionisation_energy_eV": 7.13, "bare_electron_affinity_eV": 3.97}, "fit": "3 cells of Ag₂SO₄(001) on 5 of AuBr(001), with [110] along [110], in 87.5 Å² and 186 atoms; the film is strained by +1.4% and −1.9% in the plane and +0.5% along its normal", "values": {"valence_offset_eV": -0.81, "conduction_offset_eV": -0.15, "work_of_separation_J_per_m2": 0.27, "shortest_distance_across_A": 2.89, "interface_dipole_eV": 0.52, "alignment": "staggered (type II), with the lower conduction edge in Ag₂SO₄ and the higher valence edge in AuBr"}, "standard_errors": {}, "definitions": {"valence_offset_eV": "The film's valence edge less the substrate's.", "conduction_offset_eV": "The film's conduction edge less the substrate's.", "work_of_separation_J_per_m2": "The energy to part the interface into two relaxed slabs, with the film still strained.", "shortest_distance_across_A": "The shortest distance between an atom of the substrate and one of the film.", "interface_dipole_eV": "How far joining raises the film's levels against the substrate's, from where a common vacuum level puts them."}, "search": ["the learned potential PET-MAD, with D3's dispersion, relaxed 32 placings, and has a work of separation of 0.25 J/m² for this one", "AuBr ends, before relaxing and in one cell of its face, in Br, Au₂ at 2.0 Å", "Ag₂SO₄ ends, before relaxing and in one cell of its face, in O₂, Ag₂S at 0.9 Å, O₂ at 1.7 Å"], "other_endings": [], "bonding": "shortest distance across 2.89 Å (O–Br, the film's atom first); contacts within 1.17 times their covalent radii and 0.7 Å of both atoms' shortest: none", "structure": {"cell_A": [[4.184, 4.184, 0.0], [-12.551, 8.367, 0.0], [0.0, 0.0, 50.4]], "symbols": "Br Au Au Br Br Au Au Br Br Au Au Br Br Au Au Br Br Au Au Br Br Au Au Br Br Au Au Br Br Au Au Br Br Au Au Br Br Au Au Br Br Au Au Br Br Au Au Br Br Au Au Br Br Au Au Br Br Au Au Br O O Ag Ag S O O O O Ag Ag S O O O O Ag Ag S O O O O Ag Ag S O O O O Ag Ag S O O O O Ag Ag S O O O O Ag Ag S O O O O Ag Ag S O O O O Ag Ag S O O O O Ag Ag S O O O O Ag Ag S O O O O Ag Ag S O O O O Ag Ag S O O O O Ag Ag S O O O O Ag Ag S O O O O Ag Ag S O O O O Ag Ag S O O O O Ag Ag S O O", "substrate_atoms": 60, "positions_from_the_learned_potential_A": [[-8.37, 10.46, 6.9], [-7.32, 9.41, 8.9], [-9.41, 7.31, 8.9], [-6.27, 8.36, 10.88], [-8.37, 10.46, 13.19], [-5.23, 9.41, 15.17], [-7.32, 11.5, 15.17], [-6.28, 8.37, 17.16], [-8.47, 10.54, 19.55], [-7.45, 9.34, 21.45], [-9.53, 7.23, 21.48], [-6.39, 8.14, 23.32], [-4.18, 6.27, 6.9], [-3.14, 5.22, 8.9], [-1.04, 7.31, 8.9], [-2.09, 4.18, 10.88], [-4.18, 6.28, 13.19], [-1.05, 5.23, 15.17], [-3.14, 7.32, 15.17], [-2.09, 4.18, 17.16], [-4.15, 6.21, 19.38], [-3.07, 5.25, 21.4], [-1.0, 7.35, 21.33], [-1.96, 4.38, 23.44], [-8.37, 6.27, 6.9], [-7.32, 5.22, 8.9], [-5.23, 7.31, 8.9], [-2.09, 8.36, 10.88], [-8.37, 6.28, 13.19], [-5.23, 5.23, 15.17], [-7.32, 7.32, 15.17], [-6.28, 4.18, 17.16], [-8.53, 6.31, 19.4], [-7.44, 5.16, 21.28], [-5.31, 7.2, 21.32], [-2.18, 8.34, 23.25], [0.0, 2.09, 6.9], [-11.5, 9.41, 8.9], [-9.41, 11.5, 8.9], [-10.46, 8.36, 10.88], [-0.0, 2.09, 13.19], [-9.41, 9.41, 15.17], [1.05, 3.14, 15.17], [-10.46, 8.37, 17.16], [0.13, 2.1, 19.59], [-11.42, 9.43, 21.62], [3.16, 3.22, 21.6], [-10.46, 8.22, 23.58], [0.0, 6.27, 6.9], [1.05, 5.22, 8.9], [-1.04, 3.13, 8.9], [2.09, 4.18, 10.88], [-0.0, 6.28, 13.19], [-1.05, 1.05, 15.17], [-3.14, 3.14, 15.17], [2.09, 4.18, 17.16], [0.15, 6.26, 19.44], [1.19, 5.38, 21.52], [-0.87, 3.26, 21.52], [2.19, 4.41, 23.59], [-2.89, 3.61, 43.49], [-0.64, 2.6, 43.5], [0.66, 0.82, 42.61], [-4.18, 5.4, 42.61], [-1.76, 3.11, 42.67], [-1.24, 4.22, 41.8], [-2.29, 2.0, 41.8], [0.46, 1.34, 40.24], [-3.99, 4.88, 40.24], [-1.43, 4.72, 39.43], [-2.1, 1.5, 39.42], [-4.55, 3.81, 39.38], [-3.47, 3.26, 38.52], [-0.06, 2.96, 38.52], [2.03, 5.06, 37.06], [-1.38, 5.35, 37.06], [0.02, 3.57, 36.21], [-3.54, 2.64, 36.21], [-2.46, 5.9, 36.2], [-0.5, 1.39, 35.34], [-3.03, 4.83, 35.34], [-0.24, 4.13, 33.9], [0.9, 6.27, 33.9], [-0.75, 1.94, 33.03], [-2.78, 4.27, 33.03], [-5.25, 6.6, 33.04], [-4.16, 6.05, 32.18], [-11.91, 8.54, 32.18], [-2.86, 3.5, 30.72], [-0.6, 2.64, 30.69], [0.7, 0.77, 29.83], [-4.18, 5.38, 29.83], [-1.73, 3.09, 29.84], [-1.29, 4.25, 29.02], [-2.16, 2.0, 28.94], [0.62, 1.33, 27.47], [-3.99, 4.83, 27.44], [-1.45, 4.64, 26.64], [-2.18, 1.58, 26.45], [-4.68, 3.72, 26.69], [-3.77, 3.22, 25.65], [-0.14, 2.81, 25.71], [-9.86, 10.59, 43.49], [-7.62, 9.57, 43.5], [-6.32, 7.8, 42.61], [1.4, 4.0, 42.61], [-8.74, 10.08, 42.67], [-8.21, 11.19, 41.8], [-9.26, 8.97, 41.8], [-6.51, 8.31, 40.24], [1.59, 3.49, 40.24], [-8.4, 11.69, 39.43], [-9.07, 8.48, 39.42], [1.03, 2.41, 39.38], [-10.44, 10.23, 38.52], [-7.03, 9.94, 38.52], [-9.12, 7.85, 37.06], [-8.35, 12.32, 37.06], [-6.96, 10.55, 36.21], [-10.51, 9.62, 36.21], [3.12, 4.5, 36.2], [-7.47, 8.36, 35.34], [2.55, 3.44, 35.34], [-7.21, 11.1, 33.9], [-10.26, 9.06, 33.9], [-7.72, 8.92, 33.03], [2.8, 2.88, 33.03], [0.33, 5.2, 33.04], [1.42, 4.65, 32.18], [-6.33, 7.15, 32.18], [-9.88, 10.52, 30.67], [-7.59, 9.7, 30.67], [-6.32, 7.75, 29.87], [1.4, 4.06, 29.82], [-8.74, 10.11, 29.8], [-8.33, 11.25, 28.94], [-9.16, 8.98, 28.95], [-6.33, 8.34, 27.52], [1.32, 3.69, 27.44], [-8.43, 11.87, 26.51], [-9.1, 8.53, 26.49], [1.01, 2.49, 26.61], [-10.32, 10.51, 25.84], [-7.13, 9.86, 25.82], [-4.28, 9.19, 43.49], [-2.04, 8.18, 43.5], [-0.74, 6.4, 42.61], [-9.75, 6.79, 42.61], [-3.16, 8.68, 42.67], [-6.81, 5.61, 41.8], [-3.68, 7.57, 41.8], [-0.93, 6.92, 40.24], [-5.38, 10.46, 40.24], [-7.0, 6.11, 39.43], [-3.5, 7.08, 39.42], [-5.94, 9.39, 39.38], [-4.86, 8.84, 38.52], [-5.64, 4.36, 38.52], [-3.54, 6.45, 37.06], [-6.96, 6.74, 37.06], [-5.56, 4.97, 36.21], [-4.93, 8.22, 36.21], [-8.04, 7.29, 36.2], [-1.89, 6.97, 35.34], [-8.61, 6.23, 35.34], [-5.82, 5.53, 33.9], [-4.68, 7.66, 33.9], [-2.14, 7.52, 33.03], [-8.35, 5.67, 33.03], [-10.83, 7.99, 33.04], [-9.74, 7.44, 32.18], [-0.76, 5.75, 32.18], [-4.31, 9.16, 30.7], [-2.04, 8.29, 30.74], [-0.7, 6.39, 29.9], [-9.77, 6.88, 29.85], [-3.17, 8.7, 29.85], [-6.89, 5.62, 28.97], [-3.62, 7.55, 29.03], [-0.85, 6.79, 27.61], [-5.58, 10.68, 27.5], [-7.02, 6.32, 26.58], [-3.73, 7.06, 26.65], [-5.95, 9.51, 26.66], [-4.76, 9.12, 25.84], [-5.95, 4.26, 26.13]], "relaxed_positions_A": [[-8.37, 10.46, 6.9], [-7.32, 9.41, 8.9], [-9.41, 7.31, 8.9], [-6.27, 8.36, 10.88], [-8.37, 10.46, 13.19], [-5.23, 9.41, 15.17], [-7.32, 11.5, 15.17], [-6.28, 8.37, 17.16], [-8.47, 10.54, 19.58], [-7.45, 9.34, 21.47], [-9.53, 7.23, 21.52], [-6.37, 8.14, 23.33], [-4.18, 6.27, 6.9], [-3.14, 5.22, 8.9], [-1.04, 7.31, 8.9], [-2.09, 4.18, 10.88], [-4.18, 6.28, 13.19], [-1.05, 5.23, 15.17], [-3.14, 7.32, 15.17], [-2.09, 4.18, 17.16], [-4.14, 6.2, 19.39], [-3.06, 5.25, 21.41], [-0.99, 7.36, 21.34], [-1.95, 4.4, 23.47], [-8.37, 6.27, 6.9], [-7.32, 5.22, 8.9], [-5.23, 7.31, 8.9], [-2.09, 8.36, 10.88], [-8.37, 6.28, 13.19], [-5.23, 5.23, 15.17], [-7.32, 7.32, 15.17], [-6.28, 4.18, 17.16], [-8.55, 6.32, 19.42], [-7.44, 5.16, 21.29], [-5.3, 7.2, 21.32], [-2.17, 8.36, 23.26], [0.0, 2.09, 6.9], [-11.5, 9.41, 8.9], [-9.41, 11.5, 8.9], [-10.46, 8.36, 10.88], [0.0, 2.09, 13.19], [-9.41, 9.41, 15.17], [1.05, 3.14, 15.17], [-10.46, 8.37, 17.16], [0.14, 2.1, 19.62], [-11.41, 9.44, 21.66], [3.16, 3.23, 21.64], [-10.45, 8.22, 23.62], [0.0, 6.27, 6.9], [1.05, 5.22, 8.9], [-1.04, 3.13, 8.9], [2.09, 4.18, 10.88], [0.0, 6.28, 13.19], [-1.05, 1.05, 15.17], [-3.14, 3.14, 15.17], [2.09, 4.18, 17.16], [0.17, 6.26, 19.46], [1.2, 5.39, 21.55], [-0.86, 3.27, 21.55], [2.19, 4.42, 23.62], [-2.89, 3.61, 43.44], [-0.65, 2.59, 43.44], [0.66, 0.82, 42.56], [-4.18, 5.39, 42.56], [-1.76, 3.1, 42.61], [-1.24, 4.21, 41.75], [-2.29, 1.99, 41.75], [0.46, 1.33, 40.19], [-3.99, 4.88, 40.18], [-1.43, 4.71, 39.37], [-2.1, 1.5, 39.37], [-4.55, 3.8, 39.33], [-3.47, 3.25, 38.47], [-0.06, 2.96, 38.47], [2.03, 5.05, 37.0], [-1.38, 5.34, 37.0], [0.01, 3.57, 36.16], [-3.54, 2.64, 36.16], [-2.46, 5.89, 36.15], [-0.5, 1.38, 35.29], [-3.03, 4.82, 35.29], [-0.24, 4.13, 33.84], [0.9, 6.26, 33.85], [-0.75, 1.94, 32.98], [-2.78, 4.27, 32.98], [-5.25, 6.59, 32.99], [-4.16, 6.04, 32.13], [-11.91, 8.53, 32.13], [-2.87, 3.51, 30.68], [-0.61, 2.64, 30.66], [0.72, 0.77, 29.82], [-4.23, 5.38, 29.81], [-1.74, 3.09, 29.8], [-1.29, 4.24, 28.98], [-2.18, 2.0, 28.9], [0.63, 1.32, 27.46], [-3.99, 4.82, 27.44], [-1.48, 4.63, 26.62], [-2.17, 1.58, 26.46], [-4.69, 3.72, 26.69], [-3.78, 3.2, 25.65], [-0.14, 2.8, 25.72], [-9.86, 10.58, 43.44], [-7.62, 9.57, 43.44], [-6.32, 7.79, 42.56], [1.4, 3.99, 42.56], [-8.74, 10.07, 42.61], [-8.21, 11.18, 41.75], [-9.26, 8.96, 41.75], [-6.51, 8.31, 40.19], [1.59, 3.48, 40.18], [-8.4, 11.69, 39.37], [-9.07, 8.47, 39.37], [1.03, 2.41, 39.33], [-10.44, 10.23, 38.47], [-7.03, 9.93, 38.47], [-9.12, 7.84, 37.0], [-8.35, 12.31, 37.0], [-6.96, 10.54, 36.16], [-10.51, 9.61, 36.16], [3.12, 4.5, 36.15], [-7.47, 8.35, 35.29], [2.55, 3.43, 35.29], [-7.21, 11.1, 33.84], [-10.26, 9.05, 33.85], [-7.72, 8.91, 32.98], [2.8, 2.87, 32.98], [0.33, 5.2, 32.99], [1.41, 4.65, 32.13], [-6.33, 7.14, 32.13], [-9.88, 10.52, 30.65], [-7.6, 9.7, 30.64], [-6.31, 7.75, 29.85], [1.37, 4.07, 29.82], [-8.74, 10.11, 29.78], [-8.33, 11.25, 28.91], [-9.16, 8.98, 28.91], [-6.32, 8.34, 27.52], [1.31, 3.69, 27.45], [-8.41, 11.85, 26.5], [-9.09, 8.53, 26.5], [1.01, 2.49, 26.61], [-10.32, 10.52, 25.84], [-7.12, 9.85, 25.82], [-4.28, 9.18, 43.44], [-2.04, 8.17, 43.44], [-0.74, 6.39, 42.56], [-9.76, 6.78, 42.56], [-3.16, 8.68, 42.61], [-6.81, 5.6, 41.75], [-3.68, 7.57, 41.75], [-0.93, 6.91, 40.19], [-5.38, 10.45, 40.18], [-7.01, 6.11, 39.37], [-3.5, 7.08, 39.37], [-5.95, 9.38, 39.33], [-4.86, 8.83, 38.47], [-5.64, 4.35, 38.47], [-3.55, 6.44, 37.0], [-6.96, 6.73, 37.0], [-5.56, 4.96, 36.16], [-4.93, 8.22, 36.16], [-8.04, 7.29, 36.15], [-1.89, 6.96, 35.29], [-8.61, 6.22, 35.29], [-5.82, 5.52, 33.84], [-4.68, 7.66, 33.85], [-2.14, 7.52, 32.98], [-8.36, 5.66, 32.98], [-10.83, 7.98, 32.99], [-9.74, 7.44, 32.13], [-0.76, 5.75, 32.13], [-4.31, 9.16, 30.68], [-2.04, 8.28, 30.7], [-0.68, 6.38, 29.89], [-9.79, 6.88, 29.84], [-3.18, 8.7, 29.83], [-6.9, 5.61, 28.94], [-3.63, 7.55, 29.0], [-0.87, 6.78, 27.61], [-5.58, 10.68, 27.5], [-7.01, 6.32, 26.58], [-3.73, 7.05, 26.64], [-5.95, 9.5, 26.66], [-4.75, 9.13, 25.85], [-5.95, 4.26, 26.12]], "largest_force_eV_per_A": 0.055}, "notes_on_the_results": {"warnings": ["The calculated cell of AuBr differs in shape from its measured one by over 5%, so the fit and the strains may not be the real crystal's."]}, "run_times": ["structure search with the learned potential PET-MAD and D3 (186 atoms): 806 s on 16 vCPUs (AMD EPYC).", "r²SCAN+rVV10 potentials and edges of a bulk crystal in our DFT code, 2 runs (8 to 14 atoms): 5 to 7 s each on 16 vCPUs (AMD EPYC).", "HSE06 band edges of a bulk crystal in our DFT code, 2 runs (8 to 14 atoms): 9 to 24 s each on 16 vCPUs (AMD EPYC).", "r²SCAN+rVV10 relaxation of a slab in our DFT code, 3 runs (60 to 186 atoms): 58 to 1,088 s each on 16 vCPUs (Intel Xeon).", "r²SCAN+rVV10 single point of a slab in our DFT code, 3 runs (60 to 186 atoms): 33 to 592 s each on 16 vCPUs (Intel Xeon)."]}